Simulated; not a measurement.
{"formula": "AgSbO3", "space_group": "C2/m", "property": "effective masses", "method": {"name": "r²SCAN without spin–orbit coupling or phonons, as the bare bands' conductivity masses, averaged over each edge's carriers at 300 K", "program": "The DFT code and BoltzTraP2 26.3.1"}, "notes": ["A carrier's mass is the harmonic mean over directions.", "The distance to the next band is the least at one k-point, among the states within 0.1 eV of the edge.", "Spin–orbit coupling on its heavy atoms can change the masses markedly.", "Coordinates of k are in the reciprocal axes of the conventional cell.", "The remaining notes are on the crystal's structure and ground state.", "r²SCAN puts Cu's and Ag's filled d levels too high, so such a compound's gap is typically 0.8 to 1.5 eV too narrow, and can close."], "caution": "Some of these results are doubtful; see the notes after them.", "structure": {"cell": {"a": 5.392, "b": 9.199, "c": 6.249, "beta": 114.16}, "sites": [["Ag", "4i", 0.2124, 0, 0.4089], ["Sb", "4g", 0, 0.3303, 0], ["O", "4i", 0.2931, 0, 0.8045], ["O", "8j", 0.2157, 0.3104, 0.8068]], "relaxed_in": "r²SCAN", "starting_structure": "a calculated one from the Open Quantum Materials Database"}, "values": {"electron_mass_mₑ": 0.29, "electron_masses_by_direction_mₑ": {"along b": 0.27, "at 2° from [10−1]": 0.29, "at 11° from [101]": 0.32}, "electron_density_of_states_mass_mₑ": 0.28, "effective_density_of_conduction_states_at_300_K_per_cm3": 3.8e+18, "conduction_bottom_at": "Γ", "distance_to_the_next_conduction_band_eV": 4.27, "hole_mass_mₑ": 1.4, "hole_masses_by_direction_mₑ": {"at 14° from [101]": 0.59, "at 4° from [10−1]": 2.7, "along b": 22}, "hole_density_of_states_mass_mₑ": 3.9, "effective_density_of_valence_states_at_300_K_per_cm3": 2e+20, "valence_top_at": "near k = (0, 0.39, 0)", "distance_to_the_next_valence_band_eV": 0.18}, "ground_state": {"method": "r²SCAN", "program": "dft", "energy_above_hull_meV_per_atom": 10, "magnetic_order": "none"}, "notes_on_the_results": {"notes": ["The valence band comes within 0.02 eV of its top at Γ too.", "The gap of these bands, 0.66 eV, is well under HSE06's with spin–orbit coupling, 1.71, so a light band's mass is probably too light.", "The remaining notes are on the crystal's structure and ground state.", "The crystal lies 10 meV per atom above another structure of this formula, a measured one (COD 4336321) in space group Fd-3m."], "on_the_method": {"known_error": "These bands' gap is far from HSE06's, which our tests don't cover, and a light band's mass can then be off by a factor of two or more."}}, "run_times": {"this_property": ["r²SCAN single point with band energies, 5 runs (10 atoms, 180 k-points): from 8 s (bands at 129 k-points) to 11 s (bands at 289 k-points) on 16 vCPUs (AMD EPYC), summing to 47 s.", "r²SCAN single point with band energies (10 atoms, 180 k-points, bands at 1 k-point): 12 s on 4 vCPUs (AMD EPYC).", "BoltzTraP2, band interpolation and Boltzmann transport (10 atoms, 3 bands, 640 irreducible k-points): 11 s on 4 vCPUs (AMD EPYC).", "Together these used 14 vCPU-minutes."]}}